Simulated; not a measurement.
{"formula": "TiMn12", "space_group": "P-4m2", "property": "relaxed structure and formation energy", "method": {"name": "r²SCAN", "program": "dft", "known_error": "On magnetic metals in our tests, it missed measured formation enthalpies by 0.08 eV per atom and volumes by 2% on average. Its competing phases and elements may have used any of our builds. Put on one zero, their energies agreed within 0.13 meV per atom in nine of ten, but about one magnetic run in fifty ended in another state."}, "notes": ["A learned potential took the relaxation's first steps, and DFT finished it. No distortion of lower symmetry was looked for, except any that an order of spins or orbitals brings, so the crystal may be unstable against one.", "The hull is built from a list of measured and predicted phases of these elements, in the same method. Most of those were relaxed by a learned potential and then loosely by DFT, which in a few left the potential's cell as it was.", "In our tests the cohesive energies of 22 transition metals missed by 0.4 eV per atom on average, and a compound carries its elements' errors in proportion.", "The states at the Fermi level are averaged over about 0.1 eV.", "A label such as Mn1 counts that element's sites, in the structure's order.", "The formation energy is relative to ω-Ti (lower in r²SCAN than its usual form) and antiferromagnetic δ-Mn (lower in r²SCAN than its usual form).", "r²SCAN can give a metal moments that are too large, or that the real one lacks, and can choose the wrong order.", "r²SCAN's large moments on Mn made several metals' volumes over 5% too large in our tests."], "structure": {"cell": {"a": 8.853, "c": 4.954}, "sites": [["Ti", "2g", 0, 0.5, 0.2426], ["Mn", "4h", 0.2464, 0.2464, 0], ["Mn", "4i", 0.2517, 0.2517, 0.5], ["Mn", "4j", 0.1511, 0, 0.715], ["Mn", "4j", 0.2952, 0, 0.2162], ["Mn", "4k", 0.2199, 0.5, 0.7229], ["Mn", "4k", 0.3468, 0.5, 0.217]], "relaxed_in": "r²SCAN", "before_relaxation": {"source": "a calculated one from the Open Quantum Materials Database", "space_group": "I4/mmm", "cell": {"a": 8.089, "c": 4.476}, "sites": [["Ti", "2a", 0, 0, 0], ["Mn", "8f", 0.25, 0.25, 0.25], ["Mn", "8i", 0.3625, 0, 0], ["Mn", "8j", 0.2867, 0.5, 0]]}}, "values": {"formation_energy_eV_per_atom": 0.074, "energy_above_hull_meV_per_atom": 99, "cohesive_energy_eV_per_atom": 3.27, "band_gap_eV": 0.0, "states_at_fermi_level_per_eV_per_atom": 0.44, "unenhanced_sommerfeld_coefficient_mJ_per_K2_per_mol_of_atoms": 1.03, "density_g_per_cm3": 6.05, "volume_Å3_per_atom": 14.93, "magnetic_order": "ferrimagnetic", "kind_of_order_is_decided_in_this_method": true, "net_moment_μB_per_formula_unit": 1.77, "dimensions_of_bonding": 3, "is_polar": false, "nearest_neighbours_Å": {"Mn–Mn": 2.47, "Ti–Mn": 2.91}, "neighbours": {"Ti": "20 Mn at 2.91 to 3.38 Å", "Mn1 and Mn2": "10 Mn at 2.47 to 2.74 Å and 2 Ti at 3.35 to 3.38 Å [distorted icosahedron]", "Mn3 and Mn6": "11 Mn at 2.63 to 2.96 Å and 1 Ti at 3.07 to 3.10 Å", "Mn4": "10 Mn at 2.47 to 2.96 Å and 2 Ti at 2.91 and 3.24 Å", "Mn5": "10 Mn at 2.48 to 2.84 Å and 2 Ti at 3.07 and 3.23 Å [distorted icosahedron]"}, "lowest_mixture_of_other_formulas": [{"formula": "Mn", "share_of_atoms": 0.769}, {"formula": "TiMn2", "space_group": "Cmcm", "share_of_atoms": 0.231, "formation_energy_eV_per_atom": -0.107, "structure_is_from": "the Materials Project"}], "energy_above_that_mixture_meV_per_atom": 99}, "notes_on_the_results": {"notes": ["The crystal's relaxation began in space group I4/mmm with 13 atoms in the primitive cell, and didn't keep that symmetry.", "No other structure of this formula was found to lie lower."]}, "run_times": {"relaxation_and_ground_state": ["The learned potential PET-OMat, first guess at the structure, which DFT may not use (13 atoms): 8 s on 4 vCPUs (AMD EPYC).", "r²SCAN single point, 3 runs (13 atoms, spin-polarised): from 65 s (256 k-points, light settings) to 4.4 min (81 k-points) on 4 vCPUs (Intel Xeon), summing to 6.8 min.", "r²SCAN single point, 3 runs (13 atoms, spin-polarised, light settings): from 3.2 min to 6.0 min (both of those: 256 k-points) on 16 vCPUs, summing to 13 min.", "r²SCAN relaxation, 18 runs (spin-polarised): from 22 s (13 atoms, 256 k-points, 7 steps) to 3.8 min (13 atoms, 256 k-points, 15 steps) on 16 vCPUs, summing to 25 min.", "r²SCAN single point, 14 runs (13 atoms, light settings): from 7 s (256 k-points) to 45 s (320 k-points, spin-polarised) on 4 vCPUs, summing to 5.6 min.", "r²SCAN single point, 69 runs (spin-polarised): from 8 s (13 atoms, 256 k-points, light settings) to 3.0 min (26 atoms, 280 k-points) on 16 vCPUs, summing to 37 min.", "r²SCAN single point, with its SCF unconverged (13 atoms, 320 k-points, spin-polarised, light settings): 4.6 min on 4 vCPUs (Intel Xeon).", "r²SCAN single point with band energies (26 atoms, 250 k-points, bands at 74 k-points, spin-polarised): 2.3 min on 16 vCPUs (Intel Xeon).", "Together these used 22 vCPU-hours."]}}